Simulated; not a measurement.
{"formula": "Ti2Mn2CoIrGe2", "space_group": "P-4m2", "property": "magnetic ground state among collinear orders", "method": {"name": "r²SCAN", "program": "dft", "known_error": "On metals of V to Ni other than oxides and halides in our tests, it told rightly whether a magnet has a net moment or is an antiferromagnet in 82 of 96, made strong magnets' net moments 14% too large on average, and gave moments to 13 of 22 that have no magnetic order. Its competing phases and elements may have used any of our builds. Put on one zero, their energies agreed within 0.13 meV per atom in nine of ten, but about one magnetic run in fifty ended in another state."}, "notes": ["The values leave out spin–orbit coupling.", "r²SCAN puts the magnetic metals Cr, Fe and Co too low in energy beside many of their compounds, so one that has been made can seem unstable, most of all where that element is among its competing phases."], "caution": "Some of these results are doubtful; see the notes after them.", "values": {"magnetic_order": "none", "kind_of_order_is_decided_in_this_method": true, "net_moment_μB_per_formula_unit": 0.0}, "structure": {"cell": {"a": 4.15, "c": 5.887}, "sites": [["Ti", "2g", 0, 0.5, 0.2442], ["Mn", "1a", 0, 0, 0], ["Mn", "1c", 0.5, 0.5, 0.5], ["Co", "1b", 0.5, 0.5, 0], ["Ir", "1d", 0, 0, 0.5], ["Ge", "2g", 0, 0.5, 0.7606]], "relaxed_in": "r²SCAN", "starting_structure": "a calculated one from the Open Quantum Materials Database"}, "ground_state": {"method": "r²SCAN", "program": "dft", "energy_above_hull_meV_per_atom": 171}, "notes_on_the_results": {"notes": ["This is the lowest state found from seven collinear starts. With the two compared states relaxed and with the full k-points, the best magnetic state is antiferromagnetic, with moments of up to 3.0 μB, and lies 44 meV per Mn or Co atom higher.", "The ground state's bands, in r²SCAN, touch or overlap only slightly, and that functional can close a real gap."]}}